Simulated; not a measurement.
{"formula": "LaInO3", "space_group": "Pnma", "property": "formation and cohesive energy", "units": {"formation energy": "eV per atom", "cohesive energy": "eV per atom"}, "notes": ["The measured volume is a single paper's, mostly at room temperature, and other papers' can differ from it by 1 or 2%.", "These energies are for 0 K, without zero-point motion, and without spin–orbit coupling unless their method names it.", "The starting structure is a measured one from the Crystallography Open Database, with 20 atoms in the primitive cell.", "A method without structure_from relaxed the crystal itself. Its time sums all of its runs on this crystal, with any search of magnetic orders. A method with structure_from starts from that ground state, whose runs its time leaves out, and so does one with relaxed_again_from, which then relaxes the crystal by its own method. Runs on elements and free atoms, which many crystals share, are mostly left out too. Machines differ, so like runs' times can differ severalfold. K-points are counted before symmetry."], "calculated": {"the local density approximation": [{"method": "LDA", "program": "our DFT code", "notes": ["Its PAW files were made for PBE, and in tests two programs' LDA formation energies typically differed by 0.01 eV per atom, and by 0.02 in oxides."], "values": {"formation energy": -2.82}, "vCPU_hours": 0.096, "longest_run": "Our DFT code, LDA single point (20 atoms, 36 k-points, spin-polarised): 20 s on 4 vCPUs (Intel Xeon)"}], "GGAs": [{"method": "BLYP", "program": "our DFT code", "values": {"formation energy": -2.552}, "vCPU_hours": 0.089, "longest_run": "Our DFT code, BLYP single point (20 atoms, 144 k-points): 16 s on 4 vCPUs (AMD EPYC)"}, {"method": "PBE", "program": "VASP 6.6.1", "values": {"formation energy": -2.489}}, {"method": "PBE", "program": "our DFT code", "values": {"formation energy": -2.481}, "vCPU_hours": 0.082, "longest_run": "Our DFT code, PBE single point (20 atoms, 144 k-points): 16 s on 4 vCPUs (AMD EPYC)"}, {"method": "PBEsol", "program": "our DFT code", "values": {"formation energy": -2.571}, "vCPU_hours": 0.086, "longest_run": "Our DFT code, PBEsol single point (20 atoms, 150 k-points): 15 s on 4 vCPUs (AMD EPYC)"}, {"method": "PBEsol", "program": "VASP 6.6.1", "values": {"formation energy": -2.583}}, {"method": "revPBE", "program": "our DFT code", "values": {"formation energy": -2.332}, "vCPU_hours": 0.097, "longest_run": "Our DFT code, revPBE single point (20 atoms, 144 k-points): 15 s on 4 vCPUs (AMD EPYC)"}, {"method": "RPBE", "program": "our DFT code", "values": {"formation energy": -2.32}, "vCPU_hours": 0.088, "longest_run": "Our DFT code, RPBE relaxation (20 atoms, 36 k-points, 7 steps): 14 s on 4 vCPUs (AMD EPYC)"}], "GGAs with dispersion forces": [{"method": "BEEF-vdW", "program": "VASP 6.6.1", "values": {"formation energy": -2.534}}, {"method": "optB86b-vdW", "program": "VASP 6.6.1", "values": {"formation energy": -2.691}}, {"method": "optB88-vdW", "program": "VASP 6.6.1", "values": {"formation energy": -2.758}}, {"method": "PBE+D3", "program": "our DFT code", "values": {"formation energy": -2.573}, "vCPU_hours": 0.12, "longest_run": "Our DFT code, PBE+D3 single point (20 atoms, 150 k-points): 15 s on 4 vCPUs (AMD EPYC)"}, {"method": "rev-vdW-DF2", "program": "VASP 6.6.1", "values": {"formation energy": -2.673}}, {"method": "revPBE+D3", "program": "our DFT code", "values": {"formation energy": -2.51}, "vCPU_hours": 0.099, "longest_run": "Our DFT code, revPBE+D3 single point (20 atoms, 150 k-points): 14 s on 4 vCPUs (AMD EPYC)"}, {"method": "rVV10", "program": "VASP 6.6.1", "values": {"formation energy": -2.694}}, {"method": "vdW-DF-cx", "program": "VASP 6.6.1", "values": {"formation energy": -2.64}}, {"method": "vdW-DF2", "program": "VASP 6.6.1", "values": {"formation energy": -2.759}}, {"method": "vdW-DF3-opt2", "program": "VASP 6.6.1", "values": {"formation energy": -2.707}}], "meta-GGAs": [{"method": "LAK", "program": "VASP 6.6.1", "values": {"formation energy": -2.852}, "notes_on_the_results": {"notes": ["Its formation energy is from double hcp La (space group P6_3/mmc, antiferromagnetic in LAK, unlike the real metal), tetragonal In (space group I4/mmm) and O₂ molecules."]}}, {"method": "MS2", "program": "VASP 6.6.1", "values": {"formation energy": -2.57}}, {"method": "revTPSS", "program": "VASP 6.6.1", "notes": ["In our tests this functional took one or more elements, which it isn't run on, to energies that seem too low by over 0.1 eV per atom. A compound could do the same."], "values": {"formation energy": -2.562}}, {"method": "r²SCAN", "program": "our DFT code", "values": {"formation energy": -2.798, "cohesive energy": 5.77}, "vCPU_hours": 0.092, "H100_GPU_hours": 0.0018, "longest_run": "Our DFT code, r²SCAN single point with band energies (20 atoms, 36 k-points, bands at 72 k-points): 50 s on 4 vCPUs (Intel Xeon Platinum 8375C)"}, {"method": "r²SCAN", "program": "VASP 6.6.1", "values": {"formation energy": -2.807, "cohesive energy": 5.76}}, {"method": "r²SCAN", "program": "ABINIT 10.8.3", "notes": ["With this program's PAW files, the formation energies of some oxides, nitrides and fluorides lay 0.04 to 0.07 eV per atom from another program's in tests."], "values": {"formation energy": -2.779}}, {"method": "r²SCAN+D3", "program": "our DFT code", "values": {"formation energy": -2.844}, "vCPU_hours": 0.11, "longest_run": "Our DFT code, r²SCAN+D3 relaxation (20 atoms, 36 k-points, 5 steps): 16 s on 4 vCPUs (AMD EPYC)"}, {"method": "r²SCAN+D4", "program": "our DFT code", "values": {"formation energy": -2.854}, "vCPU_hours": 0.096, "longest_run": "Our DFT code, r²SCAN+D4 single point (20 atoms, 150 k-points): 17 s on 4 vCPUs (AMD EPYC)"}, {"method": "r²SCAN+rVV10", "program": "our DFT code", "values": {"formation energy": -2.863, "cohesive energy": 5.95}, "vCPU_hours": 0.087, "longest_run": "Our DFT code, r²SCAN+rVV10 single point with band energies (20 atoms, 36 k-points, bands at 72 k-points): 23 s on 4 vCPUs (Intel Xeon 6975P-C)"}, {"method": "SCAN", "program": "VASP 6.6.1", "values": {"formation energy": -2.815}}], "hybrid functionals": [{"method": "B3LYP", "program": "our DFT code", "values": {"formation energy": -2.711}, "vCPU_hours": 0.43, "H100_GPU_hours": 0.0018, "longest_run": "Our DFT code, B3LYP relaxation (20 atoms, 18 k-points, 7 steps): 48 s on 16 vCPUs (AMD EPYC)"}, {"method": "HSE06", "program": "our DFT code", "values": {"formation energy": -2.597}, "vCPU_hours": 0.43, "H100_GPU_hours": 0.0018, "longest_run": "Our DFT code, r²SCAN single point with band energies (20 atoms, 36 k-points, bands at 72 k-points): 64 s on 4 vCPUs (Intel Xeon)"}, {"method": "HSE06", "program": "VASP 6.6.1", "values": {"formation energy": -2.613}}, {"method": "HSE06+D3", "program": "our DFT code", "values": {"formation energy": -2.699}, "vCPU_hours": 0.48, "longest_run": "Our DFT code, HSE06+D3 relaxation (20 atoms, 18 k-points, 5 steps): 46 s on 16 vCPUs (AMD EPYC)"}, {"method": "HSEsol", "program": "our DFT code", "values": {"formation energy": -2.684}, "vCPU_hours": 1.7, "H100_GPU_hours": 0.0018, "longest_run": "Our DFT code, HSEsol relaxation (20 atoms, 18 k-points, 6 steps): 4.7 min on 16 vCPUs (AMD EPYC)"}, {"method": "PBE0", "program": "our DFT code", "values": {"formation energy": -2.631}, "vCPU_hours": 0.35, "H100_GPU_hours": 0.0018, "longest_run": "Our DFT code, PBE0 relaxation (20 atoms, 18 k-points, 5 steps): 37 s on 16 vCPUs (AMD EPYC)"}, {"method": "r²SCAN0", "program": "our DFT code", "values": {"formation energy": -2.847}, "vCPU_hours": 0.69, "H100_GPU_hours": 0.0018, "longest_run": "Our DFT code, r²SCAN0 relaxation (20 atoms, 18 k-points, 5 steps): 1.9 min on 16 vCPUs (AMD EPYC)"}, {"method": "r²SCANh", "program": "our DFT code", "values": {"formation energy": -2.818}, "vCPU_hours": 0.19, "H100_GPU_hours": 0.0042, "longest_run": "Our DFT code, r²SCAN single point with band energies (20 atoms, 36 k-points, bands at 72 k-points): 33 s on 4 vCPUs (Intel Xeon 6975P-C)"}]}, "without_a_value": [{"methods": ["AM05 in VASP"], "why": "It ran, and gave no value of this that we count. Its report says: Elemental O couldn't be calculated in AM05, so there is no formation energy."}, {"methods": ["r²SCAN-L in VASP"], "why": "Our set-up doesn't run it."}, {"methods": ["OFR2 in VASP"], "why": "Our set-up doesn't run it."}], "notes_on_the_results": {"notes_on_several_methods": [{"methods": ["PBE+D3", "revPBE+D3", "rVV10", "r²SCAN+D3", "r²SCAN+D4", "HSE06+D3"], "note": "Its formation energy is from double hcp La (space group P6_3/mmc), fcc In (space group Fm-3m, not its usual form) and O₂ molecules."}]}}